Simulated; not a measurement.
{"formula": "Ba12Sb5P2", "space_group": "C2/m", "property": "electric field gradients and quadrupole couplings", "method": {"name": "r²SCAN+rVV10", "program": "dft", "known_error": "In our tests on 74 crystals, none a known magnet or with a U, 83 quadrupole couplings lay typically 10% from the measured ones, but small ones can be far off, and in four salts with nearly degenerate d orbitals Fe's Mössbauer splittings were mostly 1.6 to 3 times too large."}, "notes": ["The gradients are for atoms at rest. Vzz is the tensor's principal value of largest size. A coupling is the size of eQVzz/h, for the isotope's tabulated quadrupole moment Q (Stone, IAEA, INDC(NDS)-0833, 2021). A site's number counts its element's sites in the structure's order.", "Spin–orbit coupling is left out, which can move the gradients at and beside Sb. In our tests it moved some heavy elements' by next to nothing, and Bi's in Bi₂Se₃ by over half.", "The gradients are those of the magnetic state, whose order, uneven filling of the orbitals or slight distortion can give a site a gradient or an asymmetry that the structure's symmetry forbids. Where it makes a site's atoms differ, the largest is given. An NQR line leaves out the hyperfine field of that order, which would split it."], "caution": "Some of these results are doubtful; see the notes after them.", "structure": {"cell": {"a": 18.908, "b": 8.967, "c": 11.115, "beta": 106.35}, "sites": [["Ba", "4i", 0.022, 0, 0.3182], ["Ba", "4i", 0.4979, 0, 0.2943], ["Ba", "8j", 0.1484, 0.2536, 0.0709], ["Ba", "8j", 0.1747, 0.2735, 0.5899], ["Sb", "2a", 0, 0, 0], ["Sb", "4i", 0.3032, 0, 0.1414], ["Sb", "4i", 0.3129, 0, 0.6697], ["P", "4h", 0, 0.2503, 0.5]], "relaxed_in": "r²SCAN+rVV10", "starting_structure": "a calculated one from the Alexandria database"}, "values": {"sites": {"Ba1": {"Vzz_1e21_V_per_m2": -18.4, "asymmetry": 0.94, "isotope": "137Ba", "quadrupole_coupling_size_MHz": 105, "highest_NQR_line_MHz": 59.6}, "Ba2": {"Vzz_1e21_V_per_m2": -6.58, "asymmetry": 1.0, "isotope": "137Ba", "quadrupole_coupling_size_MHz": 37.6, "highest_NQR_line_MHz": 21.7}, "Ba3": {"Vzz_1e21_V_per_m2": -6.04, "asymmetry": 0.32, "isotope": "137Ba", "quadrupole_coupling_size_MHz": 34.5, "highest_NQR_line_MHz": 17.5}, "Ba4": {"Vzz_1e21_V_per_m2": -8.44, "asymmetry": 0.39, "isotope": "137Ba", "quadrupole_coupling_size_MHz": 48.2, "highest_NQR_line_MHz": 24.7}, "Sb1": {"Vzz_1e21_V_per_m2": -7.71, "asymmetry": 0.57, "Vzz_axis": "at 44° to its shortest bond (to Ba)", "isotope": "121Sb", "quadrupole_coupling_size_MHz": 101, "highest_NQR_line_MHz": 28.7}, "Sb2": {"Vzz_1e21_V_per_m2": -2.56, "asymmetry": 0.73, "Vzz_axis": "along c", "isotope": "121Sb", "quadrupole_coupling_size_MHz": 33.6, "highest_NQR_line_MHz": 9.29}, "Sb3": {"Vzz_1e21_V_per_m2": -1.91, "asymmetry": 0.67, "Vzz_axis": "at 55° to its shortest bond (to Ba)", "isotope": "121Sb", "quadrupole_coupling_size_MHz": 25.1, "highest_NQR_line_MHz": 7.01}, "P": {"Vzz_1e21_V_per_m2": 1.48, "asymmetry": 0.61}}}, "ground_state": {"method": "r²SCAN+rVV10", "program": "dft", "energy_above_hull_meV_per_atom": 101, "magnetic_order": "ferromagnetic", "kind_of_order_is_decided_in_this_method": false}, "notes_on_the_results": {"notes": ["By Löwdin's projections, Sb1's p orbital along the axis of Vzz holds 1.38 electrons, and the two across it 1.36 each on average; Sb2's p orbital along the axis of Vzz holds 1.35 electrons, and the two across it 1.36 each on average; Sb3's p orbital along the axis of Vzz holds 1.36 electrons, and the two across it 1.34 each on average. These counts move charge from anions to cations, so they compare only between sites with like neighbours, and to about 0.03 electron. In our tests an imbalance of under 0.2 electron followed the gradient poorly.", "At Ba1, Ba2, Ba3, Ba4 and P, a coarser mesh of k-points may change the gradient by up to a quarter, or by 0.04 × 10²¹ V/m² where it is small.", "Where the asymmetry is near 1, Vzz's sign and axis say little.", "The remaining notes are on the crystal's structure and ground state.", "The magnetic order is undecided, since the lowest states are too close to rank with confidence. DFT often gives a metal weak moments that the real one lacks, so this one's may not be real."]}, "run_times": {"this_property": ["r²SCAN+rVV10 single point with electric field gradients, 2 runs (19 atoms, spin-polarised): 5.2 min (120 k-points) and 7.0 min (245 k-points) on 16 vCPUs (Intel Xeon).", "r²SCAN+rVV10 single point (19 atoms, 120 k-points, spin-polarised): 5.2 min on 16 vCPUs (Intel Xeon).", "Together these used 4.6 vCPU-hours."]}}